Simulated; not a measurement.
{"formula": "YAgGa", "space_group": "C2/m", "property": "Bader charges", "method": {"name": "r²SCAN, with Bader's analysis of the density", "program": "our DFT code", "known_error": "In our tests on over 100 crystals, our DFT code's and VASP's mean charges of an element differed by 0.01 e in the median, and by about 0.3 e at most, in perchlorates, where our DFT code's match a calculation with all the electrons."}, "notes": ["A Bader charge is not an oxidation state: in a salt it's usually smaller, and in an alloy it also counts how the atoms share the space.", "Our own script averages the atoms' charges, and gives any maximum of the density on a bond between two like atoms of a non-metal or metalloid to those atoms.", "Electrons between the atoms, as in an electride, count as an atom's unless the density has a maximum there."], "caution": "The crystal's structure or ground state is in some doubt; see the notes after the results.", "structure": {"cell": {"a": 10.501, "b": 4.504, "c": 7.184, "beta": 132.12}, "sites": [["Y", "4i", 0.0345, 0, 0.2905], ["Ag", "4i", 0.3269, 0, 0.2783], ["Ga", "4i", 0.3421, 0, 0.8835]], "relaxed_in": "r²SCAN", "starting_structure": "a calculated one from the Materials Project"}, "values": {"mean_charges_e": {"Y": 1.69, "Ag": -1.01, "Ga": -0.68}, "mean_basin_volumes_Å3": {"Y": 16.5, "Ag": 24.5, "Ga": 22.0}}, "ground_state": {"method": "r²SCAN", "program": "our DFT code", "energy_above_hull_meV_per_atom": 29, "magnetic_order": "none"}, "notes_on_the_results": {"notes": ["The remaining notes are on the crystal's structure and ground state.", "The crystal lies 29 meV per atom above another structure of this formula, one built by analogy with a form of CeAgGa, in space group Imm2."]}, "run_times": {"this_property": ["Our DFT code, r²SCAN single point with Bader charges (6 atoms, 768 k-points): 40 s on 4 vCPUs (Intel Xeon)."]}}